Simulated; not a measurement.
{"material": "amorphous SiO₂/largely crystalline HfO₂ with an oxide layer of 50% Ba and 50% In, at 3.6×10¹⁴ cations/cm²", "family": "thinner and thicker dipole layers between amorphous silica and largely crystalline hafnia", "design": {"dopant": "Ba", "codopant": "In", "share": 50, "cations": 4}, "added_cations_1e14_per_cm2": {"Ba": 1.81, "In": 1.81}, "method": "Learned potentials made this structure. NEP89 quenched the two films, and PET-MAD relaxed them, and then, with every mass set to 25 u, melted the middle of the stack at 5000 K, held it at 3200 K for 4.5 ps, cooled it to 1400 K in 9 ps and then to 100 K, and relaxed it. r²SCAN at 500 eV (PAW, Γ point, dipole correction) then relaxed it for up to 12 steps, towards 0.12 eV/Å. Atoms tagged 0 stayed where the potentials put them, and those tagged 2 moved as one body. The undoped stacks' and crystalline oxides' values were calculated beforehand in the DFT code, with the same PAW files. A threshold shift is the vacuum step of a blank, which is the same stack with a layer of HfO₂, less this stack's. The blank's layer has as many cations as this one. What HSE06 adds to the blank is taken from a blank with eight. No cell was tested for whether bonds still join the silica to the hafnia.", "check_against_measurements": "At this dose the method failed its check. With La, Al and Y, mean shifts from the blank were 0.165 V off, where predicting no shift gives 0.166, though the three came out in the measured order. From the stack with no layer, which wasn't the check's zero, they were 0.05 V off. The measured values were interpolated or scaled from other doses, and the other elements and quantities are unchecked at this one. No measured shift was compared for Ba. No measured shift was compared for In.", "limits": "There is no silicon channel, gate metal or fixed charge, and the layer was put at the interface by hand. The potentials have no explicit long-range electrostatics. PET-MAD's energies favour large dipoles more than r²SCAN's do, so it probably exaggerates differences between layers. The slab's free faces can set its gap. The melt's height is fixed by an assumed volume for each oxide, which the added thickness mostly repeats.", "note": "This is one small glass. Its step scatters from glass to glass by 0.6 to 1.2 V, depending on the layer, so only the mean of many is a prediction. A state's shares are as the DFT code divides it among the atoms, and another division would give other shares.", "zero_of_the_shifts": "The blank only adds HfO₂ to HfO₂, which should shift nothing, yet its vacuum step lies 0.21 ± 0.05 V from that of the stack with no layer, for an unknown cause. So the zero of these shifts is unsure by about that much, and those from the blank were mostly more negative than the measured ones.", "threshold_shift_of_all_cells_V": {"mean": -0.468, "standard_error": 0.082, "cells": 128, "mean_from_the_stack_with_no_layer": -0.255}, "r2SCAN": {"vacuum_step_hafnia_less_silica_eV": -1.174, "slab_gap_eV": 3.839, "highest_filled_state_shares": {"O": 0.95, "Si": 0.03, "Hf": 0.0, "In": 0.01, "Ba": 0.0}, "lowest_empty_state_shares": {"O": 0.53, "Si": 0.07, "Hf": 0.03, "In": 0.33, "Ba": 0.04}, "threshold_shift_V": -0.817, "largest_force_left_eV_per_angstrom": 0.068, "dopants": {"Ba": {"effective_coordination_number": 5.68, "oxygen_bond_angstrom": 2.812, "share_of_its_oxygens_on_Si": 0.67, "share_of_its_oxygens_on_Hf": 0.42}, "In": {"effective_coordination_number": 4.08, "oxygen_bond_angstrom": 2.077, "share_of_its_oxygens_on_Si": 1.0, "share_of_its_oxygens_on_Hf": 0.22}}, "Si_O_Si_bridges": 42, "oxygens_on_one_Si": 12, "O_O_bonds": 0}, "structure_from_the_learned_potentials": {"cell_angstrom": [10.5, 10.5, 28.0], "elements": "O O O Si O Si O Si O O O Si Si O Si O Si O O Si O O O Si Si O O O Si Si O Si O Si O Si O Si O Si O O Si O Si O O O O Si O O O O O O O O O O Si O Si O Si O O O O O Si O Hf Hf O Hf O O O O O O Hf O Hf Hf O Hf O Hf O O O O O Hf Hf Hf O O Hf O Hf O O O O Hf Hf O O O Hf O O O Hf O O Hf O O O Hf O O O O O O Hf O Hf O O O Hf O O Hf O O Hf O In O Ba O Ba O O In O", "tags": "111010011010001111101001000000111001010101100100101101010011110010001110222112122122121111221112111212121121212122121122212221212111212212121221111111111", "positions_angstrom": [[2.275, 5.678, 9.836], [2.123, 1.708, 12.559], [4.591, 0.088, 9.865], [3.048, 6.274, 8.557], [8.76, 10.458, 12.096], [3.704, 4.766, 6.092], [3.866, 1.414, 7.602], [5.328, 9.486, 10.824], [2.491, 9.738, 13.04], [5.513, 8.206, 5.477], [5.908, 4.212, 15.115], [8.765, 9.824, 6.41], [5.03, 0.634, 8.419], [2.208, 0.648, 5.654], [2.609, 8.686, 11.785], [4.124, 1.316, 14.081], [5.657, 7.161, 9.126], [1.578, 0.739, 15.046], [8.366, 1.505, 9.953], [8.962, 6.721, 6.601], [5.731, 5.756, 9.936], [8.94, 5.704, 7.881], [10.147, 10.12, 5.566], [0.755, 6.34, 12.675], [7.987, 1.631, 8.397], [7.657, 6.452, 5.631], [0.04, 3.918, 9.038], [5.44, 9.821, 7.528], [5.764, 9.775, 5.921], [8.961, 4.293, 8.678], [4.211, 8.579, 11.562], [7.374, 10.476, 12.972], [1.83, 0.936, 9.824], [3.611, 1.467, 6.002], [2.461, 5.691, 5.489], [6.854, 5.574, 15.265], [8.666, 0.412, 7.6], [9.4, 0.662, 10.824], [1.766, 6.825, 7.736], [1.162, 10.02, 9.325], [6.324, 6.992, 7.675], [8.017, 4.399, 10.0], [1.516, 1.902, 11.091], [6.371, 1.542, 8.47], [6.106, 6.777, 6.069], [7.43, 9.164, 13.88], [8.414, 3.063, 7.748], [5.112, 5.533, 5.666], [1.906, 8.949, 10.325], [1.471, 6.856, 6.127], [6.228, 8.444, 9.957], [6.195, 3.928, 11.956], [4.819, 0.511, 5.326], [10.174, 7.462, 13.0], [8.879, 8.308, 7.006], [1.119, 5.352, 13.893], [3.632, 4.993, 7.713], [3.628, 3.132, 5.68], [2.144, 7.225, 12.346], [10.139, 10.077, 9.885], [2.624, 0.744, 13.781], [7.455, 6.32, 11.73], [1.202, 9.896, 6.072], [1.726, 8.403, 5.592], [6.837, 5.066, 10.978], [1.096, 9.805, 7.676], [4.09, 7.516, 8.756], [7.354, 10.024, 5.593], [0.282, 5.353, 11.397], [1.948, 3.379, 10.697], [1.083, 4.627, 10.163], [10.402, 6.494, 5.859], [4.165, 9.32, 22.24], [9.422, 9.315, 22.253], [5.312, 0.566, 22.674], [3.192, 9.255, 18.411], [4.359, 0.498, 18.825], [0.386, 2.314, 20.856], [1.941, 5.795, 17.016], [5.637, 5.818, 20.855], [5.308, 4.069, 22.67], [4.334, 7.603, 18.756], [4.161, 5.816, 22.24], [8.168, 2.315, 20.67], [5.844, 0.544, 17.443], [1.503, 0.566, 21.138], [7.019, 4.077, 18.992], [0.582, 7.574, 17.4], [1.815, 0.478, 18.632], [8.474, 5.844, 18.552], [0.388, 9.316, 20.857], [8.163, 5.818, 20.669], [2.192, 8.644, 16.749], [9.925, 2.532, 16.679], [7.262, 5.501, 16.882], [1.498, 7.565, 21.134], [5.737, 3.924, 17.359], [3.214, 2.251, 18.526], [7.011, 7.382, 18.915], [2.872, 0.571, 22.613], [0.648, 0.822, 16.909], [0.065, 7.561, 22.668], [3.267, 5.812, 18.576], [5.307, 7.567, 22.671], [4.712, 5.797, 17.099], [7.099, 0.606, 19.042], [8.126, 0.567, 22.631], [5.836, 7.664, 17.277], [4.162, 2.316, 22.242], [4.283, 4.002, 18.805], [2.911, 5.813, 20.651], [8.16, 5.54, 14.355], [1.499, 4.064, 21.135], [2.917, 9.327, 20.653], [4.723, 9.342, 16.921], [5.643, 9.319, 20.861], [8.459, 2.372, 18.504], [7.251, 1.431, 13.695], [2.868, 4.068, 22.609], [9.42, 2.312, 22.252], [0.383, 5.814, 20.852], [9.548, 7.63, 18.805], [8.123, 7.567, 22.626], [6.753, 4.067, 21.152], [0.065, 4.063, 22.67], [6.052, 6.991, 15.223], [2.915, 2.314, 20.652], [4.633, 2.215, 17.013], [2.869, 7.568, 22.603], [9.584, 4.075, 18.804], [8.637, 9.462, 18.515], [9.933, 5.87, 17.022], [9.417, 5.813, 22.251], [9.637, 0.751, 18.548], [8.122, 4.066, 22.626], [8.172, 9.324, 20.67], [0.593, 4.164, 17.429], [0.069, 0.564, 22.673], [1.768, 7.564, 19.037], [6.757, 0.568, 21.155], [7.104, 2.263, 17.045], [5.642, 2.317, 20.862], [6.752, 7.568, 21.152], [1.77, 4.134, 19.055], [5.61, 2.689, 13.52], [7.205, 9.364, 17.137], [9.706, 3.473, 13.749], [10.41, 1.813, 11.408], [3.239, 6.81, 14.872], [6.163, 10.356, 11.873], [10.164, 9.39, 17.003], [8.179, 7.389, 13.254], [1.887, 2.556, 17.06]]}, "structure_after_r2SCAN": {"cell_angstrom": [10.5, 10.5, 28.0], "elements": "O O O Si O Si O Si O O O Si Si O Si O Si O O Si O O O Si Si O O O Si Si O Si O Si O Si O Si O Si O O Si O Si O O O O Si O O O O O O O O O O Si O Si O Si O O O O O Si O Hf Hf O Hf O O O O O O Hf O Hf Hf O Hf O Hf O O O O O Hf Hf Hf O O Hf O Hf O O O O Hf Hf O O O Hf O O O Hf O O Hf O O O Hf O O O O O O Hf O Hf O O O Hf O O Hf O O Hf O In O Ba O Ba O O In O", "tags": "111010011010001111101001000000111001010101100100101101010011110010001110222112122122121111221112111212121121212122121122212221212111212212121221111111111", "positions_angstrom": [[2.294, 5.635, 9.825], [2.203, 1.764, 12.51], [4.656, 0.052, 9.875], [3.048, 6.274, 8.557], [8.876, 10.22, 11.966], [3.704, 4.766, 6.092], [3.866, 1.414, 7.602], [5.401, 9.402, 10.775], [2.465, 9.748, 12.531], [5.513, 8.206, 5.477], [6.41, 3.672, 14.802], [8.765, 9.824, 6.41], [5.03, 0.634, 8.419], [2.208, 0.648, 5.654], [2.678, 8.49, 11.559], [4.334, 1.004, 13.695], [5.655, 7.124, 9.112], [1.85, 0.329, 14.742], [8.415, 1.45, 9.944], [8.962, 6.721, 6.601], [5.699, 5.697, 9.869], [8.94, 5.704, 7.881], [10.147, 10.12, 5.566], [0.928, 6.153, 12.706], [7.987, 1.631, 8.397], [7.657, 6.452, 5.631], [0.04, 3.918, 9.038], [5.44, 9.821, 7.528], [5.764, 9.775, 5.921], [8.961, 4.293, 8.678], [4.298, 8.415, 11.443], [7.533, 10.219, 12.888], [1.962, 0.731, 9.846], [3.611, 1.467, 6.002], [2.461, 5.691, 5.489], [7.506, 4.902, 14.894], [8.666, 0.412, 7.6], [9.464, 0.543, 10.743], [1.766, 6.825, 7.736], [1.219, 9.882, 9.291], [6.324, 6.992, 7.675], [8.03, 4.426, 10.002], [1.616, 1.797, 11.004], [6.371, 1.542, 8.47], [6.106, 6.777, 6.069], [7.553, 8.912, 13.783], [8.414, 3.063, 7.748], [5.112, 5.533, 5.666], [1.944, 8.675, 10.112], [1.471, 6.856, 6.127], [6.311, 8.393, 9.891], [6.044, 3.73, 11.714], [4.819, 0.511, 5.326], [10.305, 7.227, 13.07], [8.879, 8.308, 7.006], [1.511, 5.198, 13.857], [3.632, 4.993, 7.713], [3.628, 3.132, 5.68], [2.253, 7.092, 12.26], [10.197, 9.972, 9.805], [2.806, 0.555, 13.462], [7.144, 6.194, 11.866], [1.202, 9.896, 6.072], [1.726, 8.403, 5.592], [6.757, 4.965, 10.929], [1.096, 9.805, 7.676], [4.09, 7.516, 8.756], [7.354, 10.024, 5.593], [0.408, 5.163, 11.456], [2.021, 3.244, 10.492], [1.135, 4.542, 10.137], [10.402, 6.494, 5.859], [4.944, 8.639, 21.866], [10.201, 8.634, 21.878], [6.091, -0.114, 22.3], [3.915, 8.589, 18.029], [5.106, -0.178, 18.434], [1.165, 1.634, 20.481], [2.691, 5.103, 16.649], [6.416, 5.138, 20.481], [6.087, 3.388, 22.295], [5.075, 6.964, 18.421], [4.94, 5.135, 21.865], [8.947, 1.634, 20.295], [6.587, -0.129, 17.047], [2.282, -0.114, 20.763], [7.775, 3.41, 18.614], [1.311, 6.87, 17.005], [2.553, -0.214, 18.322], [9.211, 5.139, 18.175], [1.168, 8.635, 20.483], [8.942, 5.137, 20.294], [2.909, 7.979, 16.351], [10.586, 1.894, 16.447], [8.018, 4.746, 16.466], [2.277, 6.884, 20.759], [6.461, 3.241, 16.98], [3.971, 1.566, 18.157], [7.778, 6.711, 18.543], [3.651, -0.11, 22.238], [1.276, 0.155, 16.676], [0.844, 6.88, 22.293], [4.021, 5.154, 18.2], [6.086, 6.886, 22.296], [5.475, 5.183, 16.756], [7.831, -0.074, 18.659], [8.905, -0.114, 22.256], [6.55, 7.028, 16.959], [4.941, 1.635, 21.868], [5.035, 3.328, 18.412], [3.69, 5.132, 20.276], [8.689, 4.854, 13.849], [2.278, 3.384, 20.761], [3.696, 8.646, 20.278], [5.439, 8.678, 16.542], [6.422, 8.638, 20.486], [9.186, 1.716, 18.151], [7.484, 1.161, 13.62], [3.647, 3.387, 22.234], [10.199, 1.631, 21.878], [1.162, 5.133, 20.478], [10.301, 6.916, 18.423], [8.902, 6.886, 22.251], [7.532, 3.386, 20.777], [0.844, 3.382, 22.295], [6.865, 6.417, 14.898], [3.694, 1.633, 20.277], [5.35, 1.536, 16.616], [3.648, 6.888, 22.228], [10.346, 3.416, 18.516], [9.364, 8.744, 18.159], [10.657, 5.148, 16.655], [10.196, 5.132, 21.877], [10.343, 0.059, 18.244], [8.901, 3.385, 22.251], [8.951, 8.643, 20.295], [1.34, 3.489, 17.138], [0.848, -0.117, 22.298], [2.514, 6.888, 18.64], [7.536, -0.113, 20.78], [7.825, 1.604, 16.687], [6.421, 1.636, 20.487], [7.531, 6.887, 20.778], [2.558, 3.477, 18.7], [5.853, 2.318, 13.187], [7.941, 8.674, 16.777], [10.289, 2.914, 13.798], [10.514, 1.655, 11.33], [3.899, 6.208, 14.424], [6.264, 10.222, 11.84], [10.878, 8.704, 16.676], [8.309, 7.079, 13.233], [2.582, 1.855, 16.756]]}, "run_times": ["melt and quench of 2 cells with the learned potential PET-MAD, 64 runs (153 atoms): 2,117 to 4,718 s each on 4 vCPUs (AMD EPYC, Intel Xeon).", "r²SCAN relaxation, 128 runs (153 atoms): 93 to 873 s each on 16 vCPUs (AMD EPYC, Intel Xeon).", "HSE06 single point, 4 runs (153 atoms): 339 to 853 s each on 16 vCPUs (AMD EPYC, Intel Xeon)."]}